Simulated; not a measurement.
{"formula": "Ta6Nb5W", "space_group": "Immm", "property": "electric field gradients and quadrupole couplings", "method": {"name": "r²SCAN", "program": "dft", "known_error": "In our tests on 74 crystals, 83 quadrupole couplings of various elements lay typically 10% from the measured ones, and within 25% four times in five, though small ones can be far off."}, "notes": ["Spin–orbit coupling is left out, which can move the gradients at and beside Ta and W. In our tests it moved some heavy elements' by next to nothing, and Bi's in Bi₂Se₃ by over half."], "caution": "Some of these results are doubtful; see the notes after them.", "structure": {"cell": {"a": 4.653, "b": 6.576, "c": 13.975}, "sites": [["Ta", "4g", 0, 0.2558, 0], ["Ta", "8l", 0, 0.247, 0.336], ["Nb", "2b", 0, 0.5, 0.5], ["Nb", "4i", 0, 0, 0.166], ["Nb", "4j", 0.5, 0, 0.3323], ["W", "2c", 0.5, 0.5, 0]], "relaxed_in": "r²SCAN", "starting_structure": "a calculated one from the Alexandria database"}, "values": {"sites": null}, "ground_state": {"method": "r²SCAN", "program": "dft", "energy_above_hull_meV_per_atom": 14, "magnetic_order": "none"}, "notes_on_the_results": {"notes": ["The gradients are for atoms at rest. Vzz is the tensor's principal value of largest size, in 10²¹ V/m², and η its asymmetry. C_Q is the size of eQVzz/h, for ⁹³Nb, which has spin 9/2 and Q = −320 mb (Stone, IAEA, INDC(NDS)-0833, 2021). A site's number counts its element's sites in the structure's order. None is given as a value, since a gradient at Nb didn't settle.", "At Nb1, Vzz = −1.16 along b and η = 0.33, so ⁹³Nb has C_Q = 8.95 MHz and its highest NQR line at 1.48 MHz. A coarser mesh of k-points changes it by 10%.", "The gradient at Nb2 didn't settle, since its Vzz of about −0.52 changes by 0.28 on a coarser mesh of k-points.", "The gradient at Nb3 didn't settle, since its Vzz of about +0.52 changes by 0.22 on a coarser mesh of k-points.", "By Löwdin's projections, Nb1's d orbitals hold 4.43 electrons, and dxy + dx²−y² − (dxz + dyz)/2 − dz² is +0.01, with z along the axis of Vzz. These counts move charge from anions to cations, so they compare only between sites with like neighbours, and to about 0.03 electron. A positive imbalance makes Vzz more positive, but uneven p orbitals, which aren't counted, often outweigh it.", "Vzz at other sites: Ta1 −6.56, Ta2 −5.70, W −3.15.", "At another element's site that isn't called unsure, a coarser mesh of k-points may change the gradient by up to a quarter, or by 0.04 × 10²¹ V/m² where it is small."]}, "run_times": {"this_property": ["r²SCAN single point with electric field gradients, 2 runs (12 atoms): 10 s (432 k-points) and 17 s (960 k-points) on 16 vCPUs (AMD EPYC).", "r²SCAN single point (12 atoms, 432 k-points): 14 s on 16 vCPUs (AMD EPYC).", "Together these used 11 vCPU-minutes."]}}